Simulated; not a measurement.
{"formula": "NaCd2Zn2P3", "space_group": "R-3m", "property": "band gap", "method": {"name": "HSE06, without phonons or spin–orbit coupling, but for the values that name the coupling", "program": "dft", "known_error": "In our tests on 150 semiconductors to which it gave 1 to 4 eV, HSE06 missed the measured gap by 0.3 eV on average, and was up to about 1 eV too narrow in ionic ones."}, "structure": {"cell": {"a": 4.065, "c": 35.03}, "sites": [["Na", "3a", 0, 0, 0], ["Cd", "6c", 0, 0, 0.2023], ["Zn", "6c", 0, 0, 0.396], ["P", "3b", 0, 0, 0.5], ["P", "6c", 0, 0, 0.2765]], "relaxed_in": "r²SCAN", "starting_structure": "a calculated one, made by putting other elements into a structure from the Materials Project or the Crystallography Open Database and relaxing it with the learned potential PET-OMat"}, "values": {"band_gap_eV": 1.06, "gap_type": "direct", "valence_top_at": "Γ", "conduction_bottom_at": "Γ", "least_direct_gap_eV": 1.06, "band_gap_with_spin_orbit_eV": 1.04}, "ground_state": {"method": "r²SCAN", "program": "dft", "energy_above_hull_meV_per_atom": 0, "band_gap_eV": 0.71, "magnetic_order": "none"}, "notes_on_the_results": {"notes": ["The gap with spin–orbit coupling is HSE06's, less the 0.02 eV that the coupling takes from the gap in r²SCAN on this structure."]}, "run_times": {"this_property": ["HSE06 single point with band energies (8 atoms, 100 k-points, bands at 2 k-points): 25 s on 16 vCPUs (Intel Xeon).", "r²SCAN+SOC single point with band energies (8 atoms, 100 k-points, with a search for the band edges over many further k-points): 12 s on 16 vCPUs (Intel Xeon).", "Together these used 9.9 vCPU-minutes.", "Of these, the runs added for a study of the band edges with spin–orbit coupling (methods run: r²SCAN+SOC) used 3.2 vCPU-minutes.", "A calculation may also rest on runs that weren't added for it."]}}